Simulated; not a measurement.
{"formula": "YInI6", "space_group": "C2", "property": "orbital make-up of the electronic states", "method": {"name": "r²SCAN+rVV10, with Löwdin's projections of the states", "program": "our DFT code", "known_error": "In our tests on 61 crystals, our DFT code and VASP agreed within 0.05 eV on a centre and 1 point on a share nine times in ten, but another choice of orbitals often changes a share by 10 to 60% of itself, and typically moves a centre by 0.1 eV, or by 0.3 for an early metal's d and 0.7 for a metal's p."}, "notes": ["Our DFT code projects the states on free atoms' orbitals, made orthogonal by Löwdin's method, and our own script averages over energy, so counts and shares are approximate.", "A shell's centre is the mean energy of the middle 80% of its filled states, over all its element's atoms, and its marks are the means around their 10% and 90% points. Its count includes its share of the bonds, so a formally empty shell has one too.", "Energies are from the valence-band top, and states are counted down to −17 eV. A shell may have gaps between its marks, so its centre is a mean and needn't be a level. Weight in a distant band can pull a mark far out, and the centre too.", "The shares of the highest filled and the lowest empty state are means over any states that are degenerate with them. Those within 0.3 eV can differ, since a flatter band nearby can outweigh that state.", "The rest of the states lies in shells that aren't named, such as most elements' outer s, or in no orbital, as between the atoms. Most metals' empty p shells aren't projected on, so their neighbours' counts and shares take in part of that weight.", "The d shell of Y is wide enough to take in part of the neighbours' states, so its weight in the filled states can be too high.", "These states are calculated without spin–orbit coupling, which would split I 5p and In 5p.", "The remaining notes are on the crystal's structure and ground state.", "The gap of a halide in r²SCAN+rVV10 is typically 25 to 35% too narrow, by our tests.", "With spin–orbit coupling a gap in r²SCAN+rVV10 is usually too narrow, so it needn't be nearer the real one than the gap without."], "values": {"filled_shells": {"Y 4d": {"electrons_per_atom": 1.7, "centre_eV": null, "lower_mark_eV": null, "upper_mark_eV": -0.8}, "In 5s": {"electrons_per_atom": 1.0, "centre_eV": -5.5, "lower_mark_eV": -11.4, "upper_mark_eV": -4.6}, "In 5p": {"electrons_per_atom": 1.7, "centre_eV": null, "lower_mark_eV": null, "upper_mark_eV": -1.9}, "I 5p": {"electrons_per_atom": 5.2, "centre_eV": -1.42, "lower_mark_eV": -3.0, "upper_mark_eV": -0.4}}, "shares_within_0.3_eV_of_the_valence_band_top_percent": {"I 5p": 98, "Y 4d": 1, "the rest": 1}, "shares_within_0.3_eV_of_the_conduction_band_bottom_percent": {"I 5p": 40, "In 5s": 40, "Y 4d": 14, "the rest": 5}, "shares_of_the_highest_filled_state_percent": {"I 5p": 99, "Y 4d": 1}, "shares_of_the_lowest_empty_state_percent": {"In 5s": 41, "I 5p": 40, "Y 4d": 14, "the rest": 6}}, "structure": {"cell": {"a": 7.382, "b": 12.791, "c": 7.348, "beta": 109.2}, "sites": [["Y", "2a", 0, 0, 0], ["In", "2a", 0, 0.3328, 0], ["I", "4c", 0.2382, 0.1707, 0.2518], ["I", "4c", 0.2412, 0.3344, 0.7539], ["I", "4c", 0.2454, 0.4927, 0.2491]], "relaxed_in": "r²SCAN+rVV10", "starting_structure": "a calculated one from the Open Quantum Materials Database"}, "ground_state": {"method": "r²SCAN+rVV10", "program": "our DFT code", "energy_above_hull_meV_per_atom": 14, "magnetic_order": "none"}, "notes_on_the_results": {"notes": ["Part of Y 4d lies far down, among the s bands, which pull its lower mark down to −10.2 eV, and can pull its centre too, which comes out at −2.48 eV, so neither is given as a value.", "Part of In 5p lies far down, among the s bands, which pull its lower mark down to −11.8 eV, and can pull its centre too, which comes out at −5.22 eV, so neither is given as a value."]}, "run_times": {"this_property": ["Our DFT code, r²SCAN+rVV10 single point with density of states (8 atoms, 4×4×4 k-mesh, 648-point k-mesh for the density of states): 67 s on 16 vCPUs (Intel Xeon)."]}}